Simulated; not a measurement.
{"property": "adsorption energy", "adsorbate": "C6H6", "adsorbate_name": "benzene", "adsorbate_formula": "C6H6", "surface": "bare Cu₂O(111)", "series": ["Adsorption of substituted benzenes on bare Cu₂O(111), changing the substituent", "Adsorption of aromatic rings on bare Cu₂O(111), changing the ring", "Adsorption of C6H6 on bare oxides, changing the oxide"], "definition": "The energy of the slab with one adsorbate, less those of the relaxed clean slab and the free adsorbate, so that a negative one means binding. It has no zero-point, thermal or spin–orbit term.", "method": "Plane-wave PAW DFT, with a dipole correction and Gaussian smearing of 0.01 eV, extrapolated to none. r²SCAN+rVV10 relaxed the slabs at a cutoff of 570 eV with the Γ point. rev-vdW-DF2, RPBE-D3, HSE06-D3 and ωB97M-V are self-consistent single points on those structures, at 510 eV (570 for ωB97M-V). D3 is the dftd3 library's, with zero damping for RPBE and Becke–Johnson damping for HSE06. The free adsorbate is in a box, at Γ, relaxed from a conformer that the learned potential OrbMol chose. The DFT code's cutoffs are the middle of a smooth edge, and its single points have its search for lower electronic states. The slab's runs have no spin, and that with the adsorbate was tested for a magnetic state.", "slab": "The slab was cut from the bulk crystal, with 4 trilayers, of which the lowest 2 are held. Its back is bare and relaxed. Its cell has 32 O and 64 Cu, and one adsorbate on one side, which is 0.81 per nm².", "search": "The learned potential PET-MAD with D3 and another learned potential proposed poses from 240 starts and 64 further moves. DFT took a few steps in 10 trials, and went on to relax 4. The search was for the whole molecule, and didn't look for its reactions, whose products may lie much lower. Starts were put in contact, so a barrier may lie between the gas and a structure here.", "known_errors": "Against 25 measured energies of small molecules on bare MgO, TiO₂ and ZnO, r²SCAN+rVV10 passed our check. It missed them by 0.12 eV on average (20% of their mean), always binding too strongly, and changes between like cases by 0.08 eV (23%). The other methods' errors in the energies were 9% in rev-vdW-DF2, 17% in RPBE-D3, 24% in HSE06-D3 and 19% in ωB97M-V. In 76 adsorptions of molecules on silicon and, less often, its oxide and nitride, mostly weak ones, the mean differences from our values corrected to CCSD(T) were 8% (0.05 eV) for r²SCAN+rVV10, 10% for rev-vdW-DF2, 12% for ωB97M-V, 15% for RPBE-D3 and 17% for HSE06-D3. In 70 random cases, two searches that were at least as thorough as this one differed by over 0.05 eV in five (by up to 1.2 eV, or about 50%), and in a sixth only one of them found a minimum with the molecule whole. So a lower structure is missed in a few per cent or more. In 25 cases, 1.3 to 2 times the area moved the energy by 0.02 eV on average (1%), and 0.19 at most. In 27 cases on nine crystalline faces, a slab half as thick again moved it by 0.01 eV on average (1%) and 0.08 at most, but on rutile TiO₂(110) the thickness moved it by up to 0.3 eV (12%).", "notes": ["This is the stoichiometric face, whose singly bonded Cu have sunk sideways, 1.6 Å from their sites, and move easily. A face without them may be more stable, and wasn't tried.", "Relaxed again without the adsorbate, the slab ended 0.12 eV below its first form in r²SCAN+rVV10, and the energies count from that lower one. The search was then made again on the lowered slab, and its counts are of that second one."], "adsorption_energy_eV": {"r²SCAN+rVV10": -1.22, "rev-vdW-DF2": -0.94, "RPBE-D3": -1.18, "HSE06-D3": -1.26, "ωB97M-V": -1.21}, "agreement": "The 5 functionals agree on the sign. They span 0.32 eV, or 26% of r²SCAN+rVV10's value.", "log10_of_the_desorption_rate_per_s": {"about": "Only an estimate, which takes the binding energy for the barrier. Its prefactor of 1e16 per second is assumed, and could be off by two or three powers of ten. Each 0.1 eV of error in the energy is about another, and r²SCAN+rVV10 mostly binds too strongly, so the true rate is probably higher, and may lie outside the range. A reaction may come first.", "150 °C": {"r²SCAN+rVV10": 1, "range_over_the_functionals": [1, 5]}, "300 °C": {"r²SCAN+rVV10": 5, "range_over_the_functionals": [5, 8]}}, "in_r²SCAN+rVV10": {"geometry": {"about": "A bond here is a distance within 0.4 Å of the sum of two covalent radii, or 0.3 Å with H.", "binding": "2 of its C are each bonded to 1 Cu of the surface.", "bonds_to_the_surface": {"adsorbate C (which had bonds to 2 C and 1 H) to surface Cu (which had bonds to 1 O)": {"ang": [2.12, 2.16], "bond_index_ICOBI": [0.22, 0.19]}}, "height_of_its_lowest_C_over_the_outermost_O_ang": 1.73, "its_most_changed_bonds_free_and_adsorbed_ang": {"C–C": [[1.39, 1.414], [1.39, 1.413], [1.39, 1.406], [1.39, 1.4]]}, "largest_move_in_the_slab_but_for_H_ang": {"Cu": 1.01}, "shortest_distance_to_its_periodic_images_ang": 7.46}, "parts_of_the_energy_eV": {"straining_the_slab": 0.48, "straining_the_adsorbate": 0.09, "joining_the_two_in_those_shapes": -1.79}, "rVV10's_term_within_the_whole_eV": -0.45, "bader_charges_e": {"net_on_the_adsorbate's_atoms": 0.04, "at_its_closest_bonds_before_and_after": {"adsorbate C (which had bonds to 2 C and 1 H)": [-0.01, -0.11], "surface Cu (which had bonds to 1 O)": [0.33, 0.56]}}, "dipole_of_the_free_adsorbate_debye": 0.0, "shift_of_the_vacuum_level_on_adsorption_eV": -0.63, "structure": {"about": "In Å, from the slab's nearest atom, with z along the outward normal.", "cell_ang": [[11.965, 0.0, 0.0], [-5.982, 10.362, 0.0], [0.0, 0.0, 30.0]], "adsorbate": ["C 0.20 -2.34 2.62", "C 1.52 -1.89 2.56", "C 1.78 -0.56 2.26", "C 0.73 0.34 2.00", "C -0.60 -0.13 2.03", "C -0.85 -1.49 2.35", "H 0.00 -3.38 2.86", "H 2.34 -2.56 2.76", "H 2.81 -0.20 2.24", "H 0.93 1.40 1.91", "H -1.43 0.57 2.00", "H -1.88 -1.83 2.40"], "nearest_atoms_of_the_slab": ["Cu 0.00 0.00 0.00", "O 0.71 3.01 0.30", "O -2.86 -1.45 0.12", "Cu 2.21 2.25 -0.32", "O 3.57 -2.17 0.27", "Cu -2.73 0.24 -0.50", "Cu 3.76 -0.51 -0.42", "Cu -1.34 -2.25 -0.47", "Cu 1.95 -2.67 -0.36", "Cu -0.90 2.58 -0.42", "O -2.65 2.08 -0.72", "O 0.22 -3.22 -0.72", "O 3.75 1.32 -0.74", "Cu 0.24 -5.00 -0.27", "Cu -4.09 -2.63 -0.41", "O 0.57 0.09 -1.82"]}}, "orbital_levels_from_the_vacuum_eV": {"about": "A thin slab's edges differ from a thick crystal's, and may be those of either face. An empty level within 1.2 eV of the vacuum is left out.", "r²SCAN+rVV10": {"free_adsorbate": {"highest_filled": -6.51}, "clean_slab_on_the_mesh": {"highest_filled": -5.03, "lowest_empty": -4.17}, "with_the_adsorbate_on_the_mesh": {"highest_filled": -4.41, "lowest_empty": -3.5, "shares_of_those_on_the_adsorbate": [0.0, 0.01]}}, "HSE06": {"free_adsorbate": {"highest_filled": -6.95}, "clean_slab_on_the_mesh": {"highest_filled": -5.62, "lowest_empty": -3.61}, "with_the_adsorbate_on_the_mesh": {"highest_filled": -4.99, "lowest_empty": -2.95, "shares_of_those_on_the_adsorbate": [0.01, 0.02]}}}, "runs_below": "They are those on the slab with its adsorbate, and any that ran out of memory. The references' had like inputs, and are left out with their warnings. The first steps were stopped after six on purpose, which the DFT code can call a failure.", "run_times": ["relaxations with a learned potential, and not DFT, 2 runs (108 atoms): 57 to 63 s each on one shared H100.", "search for poses with the learned potential PET-MAD-S 1.6.0 and D3, 2 runs (108 atoms): 1,150 to 1,677 s each on 16 vCPUs (AMD EPYC, Intel Xeon).", "r²SCAN+rVV10 first steps from several poses in the DFT code, 6 runs (108 atoms): 152 to 1,038 s each on 8 vCPUs (AMD EPYC, Intel Xeon).", "r²SCAN+rVV10 relaxation, 8 runs (108 atoms): 103 to 1,674 s each on 8 vCPUs (AMD EPYC, Intel Xeon).", "r²SCAN+rVV10 single point, 4 runs (108 atoms): 494 to 1,800 s each on 8 vCPUs (AMD EPYC, Intel Xeon).", "rev-vdW-DF2 and RPBE single points (108 atoms): 64 s on 8 vCPUs (AMD EPYC).", "HSE06 single point (108 atoms): 601 s on 8 vCPUs (AMD EPYC).", "run in the DFT code that needed more memory: 2,554 s on 8 vCPUs (Intel Xeon).", "ωB97M-V single point (108 atoms): 1,369 s on 16 vCPUs (Intel Xeon)."]}